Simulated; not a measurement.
{"formula": "La2ScAl3", "space_group": "R-3m", "property": "Bader charges", "method": {"name": "r²SCAN, with Bader's analysis of the density", "program": "our DFT code", "known_error": "In our tests on over 100 crystals, our DFT code's and VASP's mean charges of an element differed by 0.01 e in the median, and by about 0.3 e at most, in perchlorates, where our DFT code's match a calculation with all the electrons."}, "notes": ["A Bader charge is not an oxidation state: in a salt it's usually smaller, and in an alloy it also counts how the atoms share the space.", "Our own script averages the atoms' charges, and gives any maximum of the density on a bond between two like atoms of a non-metal or metalloid to those atoms.", "Electrons between the atoms, as in an electride, count as an atom's unless the density has a maximum there."], "values": {"mean_charges_e": {"La": 1.03, "Sc": 1.21, "Al": -1.09}, "mean_basin_volumes_Å3": {"La": 25.6, "Sc": 13.8, "Al": 27.1}}, "structure": {"cell": {"a": 5.97, "c": 14.214}, "sites": [["La", "6c", 0, 0, 0.3757], ["Sc", "3a", 0, 0, 0], ["Al", "9d", 0.5, 0, 0.5]], "relaxed_in": "r²SCAN", "starting_structure": "a calculated one from the Alexandria database"}, "ground_state": {"method": "r²SCAN", "program": "our DFT code", "energy_above_hull_meV_per_atom": 7, "magnetic_order": "none"}, "run_times": {"this_property": ["Our DFT code, r²SCAN single point with Bader charges (6 atoms, 676 k-points): 12 s on 4 vCPUs (AMD EPYC)."]}}